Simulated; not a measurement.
{"formula": "SrMg2CoH8", "space_group": "P-3m1", "property": "band gap", "method": {"name": "HSE06, without phonons or spin–orbit coupling", "program": "dft", "known_error": "In our tests HSE06 closed several narrow gaps, of up to 0.3 eV, and an optical one of 0.75 eV. A zero can also be false where the real crystal has a lower symmetry."}, "notes": ["The run keeps the crystal's symmetry, so it could miss a gap that needs orbitals or charges to order."], "caution": "The crystal's structure or ground state is in some doubt; see the notes after the results.", "structure": {"cell": {"a": 4.432, "c": 6.651}, "sites": [["Sr", "1a", 0, 0, 0], ["Mg", "2d", "1/3", "2/3", 0.3748], ["Co", "1b", 0, 0, 0.5], ["H", "2d", "1/3", "2/3", 0.0919], ["H", "6i", 0.1631, 0.8369, 0.6409]], "relaxed_in": "r²SCAN", "starting_structure": "a calculated one, made by putting other elements into a structure from the Materials Project or the Crystallography Open Database and relaxing it with the learned potential PET-OMat"}, "values": {"band_gap_eV": 0.0, "sizes_of_the_largest_moments_within_atomic_spheres_μB": {"Co": 0.73}}, "ground_state": {"method": "r²SCAN", "program": "dft", "energy_above_hull_meV_per_atom": 4, "band_gap_eV": 0.0, "magnetic_order": "antiferromagnetic"}, "notes_on_the_results": {"notes": ["The remaining notes are on the crystal's structure and ground state.", "DFT often gives a metal weak moments that the real one lacks, so this one's may not be real.", "The ground state's Fermi level lies about 1.0 eV above a gap of about 2.1 eV, with 2 electrons between them for every 24 atoms."]}, "run_times": {"this_property": ["HSE06 single point with band energies, 2 runs (24 atoms, 72 k-points, bands at 1 k-point, spin-polarised): 41 to 73 s each on 16 vCPUs (Intel Xeon).", "PBEsol+U single point, 6 runs (24 atoms, 36 k-points, spin-polarised): 10 to 33 s each on 4 vCPUs (Intel Xeon), summing to 99 s.", "PBEsol+U search for the lowest filling of the orbitals (24 atoms, 36 k-points, spin-polarised, light settings): 13 s on 4 vCPUs (Intel Xeon).", "Together these used 38 vCPU-minutes."]}}